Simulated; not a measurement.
{"formula": "Ti3Mn2RuSi3", "space_group": "Amm2", "property": "Bader charges", "method": {"name": "r²SCAN, with Bader's analysis of the density", "program": "our DFT code", "known_error": "In our tests on over 100 crystals, our DFT code's and VASP's mean charges of an element differed by 0.01 e in the median, and by about 0.3 e at most, in perchlorates, where our DFT code's match a calculation with all the electrons."}, "notes": ["Sites are numbered by element in the order of the structure's list, and are given only where an element's atoms differ by 0.05 e or more.", "A Bader charge is not an oxidation state: in a salt it's usually smaller, and in an alloy it also counts how the atoms share the space.", "Our own script averages the atoms' charges, and gives any maximum of the density on a bond between two like atoms of a non-metal or metalloid to those atoms.", "Electrons between the atoms, as in an electride, count as an atom's unless the density has a maximum there.", "The remaining notes are on the crystal's structure and ground state.", "r²SCAN can give a metal moments that are too large, or that the real one lacks, and can choose the wrong order."], "structure": {"cell": {"a": 3.369, "b": 11.249, "c": 6.54}, "sites": [["Ti", "2a", 0, 0, 0], ["Ti", "4d", 0, 0.2084, 0.3851], ["Mn", "4e", 0.5, 0.1286, 0.7194], ["Ru", "2b", 0.5, 0, 0.3433], ["Si", "2a", 0, 0, 0.5993], ["Si", "4e", 0.5, 0.1659, 0.091]], "relaxed_in": "r²SCAN", "starting_structure": "a calculated one from the Open Quantum Materials Database"}, "values": {"mean_charges_e": {"Ti": 1.38, "Mn": -0.07, "Ru": -1.12, "Si": -0.96}, "charges_of_unlike_sites_e": {"Si1": -0.46, "Si2": -1.21}, "mean_basin_volumes_Å3": {"Ti": 9.9, "Mn": 13.1, "Ru": 18.6, "Si": 16.5}}, "ground_state": {"method": "r²SCAN", "program": "our DFT code", "energy_above_hull_meV_per_atom": 30, "magnetic_order": "ferrimagnetic"}, "run_times": {"this_property": ["Our DFT code, r²SCAN single point with Bader charges (18 atoms, 396 k-points, spin-polarised): 2.9 min on 16 vCPUs (AMD EPYC)."]}}